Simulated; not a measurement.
{"material": "amorphous Sb₄₇Te₅₃", "family": "selector and phase-change alloys", "design": {"base": "Te", "second": "Sb", "second_percent": 47, "third": null, "third_percent": 0, "fourth": null, "fourth_percent": 0}, "nominal_atomic_percent": {"Sb": 47.0, "Te": 53.0}, "method": "One cell of this glass, which learned potentials quenched from the melt and DFT then relaxed. One cell's values scatter about the glass's. The melts were cooled under a load, which was chosen to bring six trial glasses near their measured densities. So fast a quench leaves more disorder than a real glass has, and the composition may really crystallise or unmix. VASP then calculated the cells in r²SCAN+rVV10 at one k-point, without spin. A cell counts as relaxed if no force is over 0.15 eV/Å. A learned potential proposes how the ions follow a strain or a field, and directions in which it slides are pinned. That can leave one cell's modulus a fifth too high. The moduli are Voigt's averages, an upper bound. Neighbours are counted within 0.4 Å of the sum of their covalent radii but not across four-membered rings, and their means are over the atoms. The mean bond length averages each kind of bond's median. The formation energy is from the elements' crystals and molecules, whose runs had their own cutoff and k-meshes, with no correction. The electrons' responses are plain r²SCAN's. The spectrum is of independent electrons on a finer mesh, with the empty bands raised by HSE06's shift. Tauc's line is fitted where α is 100,000 to 400,000 per cm. The index is at 1550 nm, from that spectrum alone. The index leaves out the defects' absorption, below the Tauc gap or under 0.25 eV in r²SCAN. A nearly gapless cell's index can be a fifth from the others'.", "check_against_measurements": {"summary": "Against measurements on chalcogenide films and glasses, this method's mean error, and its root-mean-square error in a change, were: density 3% low and 4% (32 cases, and 1 with no value); Young's modulus 14% low and 20% (32 cases); index 7% high and 11% (18 cases); dielectric constant κ 4% high and 24% (8 cases, and 2 with no value); Tauc gap 22% low and 29% (27 cases). Over amorphous materials of all sorts, they were 1% high and 2% for 50 bond lengths, and 1% high and 13% for 53 coordination numbers. Between like materials the Tauc gap did no better than predicting no change. There were too few cases to judge dielectric constant κ. No formation energy or thermal conductivity was compared.", "properties": {"density": {"bar": "met", "least_change_taken_as_resolved": "10%"}, "Young's modulus": {"bar": "missed, with an error in a change of 20%, against a bar of 13% and 44% for predicting no change", "least_change_taken_as_resolved": "22%"}, "refractive index": {"bar": "missed, with an error in a change of 11%, against a bar of 3.5% and 22% for predicting no change", "least_change_taken_as_resolved": "13%"}, "mean bond length": {"bar": "missed, with an error in a change of 2.7% among films, against a bar of 2% and 22% for predicting no change", "least_change_taken_as_resolved": "4%"}, "mean coordination number": {"bar": "missed, with an error in a change of 13% (15% among films), against a bar of 10% and 69% for predicting no change", "least_change_taken_as_resolved": "17%"}}, "failed": {"Tauc gap, between like materials": "an error in a change of 29%, against a bar of 9% and 24% for predicting no change"}}, "atoms_in_the_cell": {"Sb": 48, "Te": 54}, "density_g_per_cm3": 5.845, "youngs_modulus_gpa": 16.576, "mean_coordination": 2.647, "mean_bond_length_angstrom": 2.885, "formation_energy_ev_per_atom": 0.025, "bulk_modulus_gpa": 17.111, "shear_modulus_gpa": 6.192, "failures": [], "structure_from_the_learned_potential": {"cubic_cell_side_angstrom": 15.038, "positions_angstrom": {"Sb": [[7.707, 5.42, 0.058], [12.876, 4.1, 5.527], [4.596, 13.008, 13.713], [9.916, 3.039, 3.62], [3.536, 12.491, 7.424], [10.477, 14.683, 13.382], [13.201, 4.459, 2.038], [14.561, 4.403, 14.463], [1.689, 4.697, 12.021], [1.153, 0.372, 13.98], [14.509, 9.249, 7.639], [1.451, 12.173, 1.715], [6.039, 14.958, 9.827], [8.899, 1.64, 10.036], [11.092, 10.31, 12.845], [8.498, 11.175, 11.498], [5.761, 9.596, 1.004], [2.59, 5.934, 4.992], [8.098, 2.025, 5.609], [3.635, 1.225, 4.293], [6.116, 7.522, 6.595], [12.872, 8.681, 3.452], [0.085, 9.052, 11.758], [8.94, 1.451, 1.443], [4.102, 12.122, 4.642], [13.453, 8.317, 14.56], [12.866, 1.28, 4.773], [5.959, 4.786, 11.125], [6.111, 11.254, 7.874], [13.078, 13.009, 3.646], [12.354, 1.932, 13.328], [0.922, 6.857, 0.346], [14.86, 2.114, 2.735], [10.428, 4.022, 7.053], [8.822, 13.27, 5.082], [8.596, 7.149, 9.209], [8.573, 4.546, 12.442], [13.291, 13.146, 10.649], [7.256, 12.056, 1.7], [8.292, 5.408, 3.234], [3.982, 3.794, 13.625], [4.136, 5.948, 2.536], [5.84, 3.859, 3.638], [9.996, 11.133, 1.376], [7.148, 8.765, 12.51], [3.019, 9.36, 4.522], [14.79, 0.497, 6.816], [2.2, 1.428, 9.49]], "Te": [[12.673, 5.995, 12.989], [13.806, 12.98, 7.606], [9.124, 6.232, 5.771], [4.547, 10.191, 13.481], [6.755, 11.013, 4.81], [1.332, 12.543, 13.89], [2.877, 4.219, 9.45], [5.675, 7.411, 10.064], [11.53, 7.297, 1.344], [8.021, 13.394, 7.841], [10.117, 9.841, 3.887], [11.503, 6.146, 8.707], [6.518, 2.854, 0.812], [11.01, 3.452, 10.928], [5.157, 6.381, 14.221], [8.36, 8.658, 0.143], [2.305, 3.673, 0.97], [7.756, 1.652, 12.62], [5.469, 12.278, 10.565], [14.382, 6.714, 10.31], [7.044, 3.583, 8.822], [1.046, 6.946, 8.025], [11.777, 11.697, 5.786], [0.361, 10.286, 5.164], [1.516, 14.36, 4.706], [12.236, 7.836, 6.553], [1.881, 10.324, 9.984], [6.968, 0.024, 3.85], [3.919, 0.929, 11.648], [10.279, 0.453, 6.527], [12.569, 10.335, 10.387], [10.273, 14.023, 10.682], [1.721, 3.198, 5.142], [4.938, 4.96, 6.466], [2.397, 9.553, 1.526], [9.029, 9.892, 8.824], [13.52, 10.863, 1.649], [10.735, 13.839, 2.358], [0.009, 6.454, 3.127], [9.634, 7.35, 11.848], [1.184, 12.975, 10.542], [3.274, 0.985, 1.426], [14.834, 0.956, 11.501], [3.801, 8.993, 7.391], [12.601, 12.693, 13.639], [10.703, 3.368, 0.171], [5.914, 7.92, 3.703], [12.703, 1.849, 8.888], [7.522, 12.989, 14.044], [4.368, 0.242, 7.522], [4.253, 13.124, 1.554], [13.83, 0.396, 0.585], [2.44, 7.36, 12.533], [14.356, 3.908, 7.993]]}}, "structure_relaxed_by_dft": {"cubic_cell_side_angstrom": 15.352, "positions_angstrom": {"Sb": [[8.157, 5.414, 15.263], [13.283, 4.07, 5.635], [4.739, 13.563, 14.223], [10.057, 3.137, 3.642], [3.508, 11.819, 7.566], [10.663, 14.967, 13.32], [13.556, 4.428, 2.053], [14.986, 4.433, 14.833], [2.043, 4.872, 12.205], [0.931, 0.184, 14.358], [14.804, 9.562, 7.75], [1.536, 12.448, 1.772], [5.636, 0.543, 10.173], [8.993, 1.685, 10.064], [11.316, 10.432, 13.032], [8.887, 11.498, 11.757], [5.964, 9.864, 0.958], [2.625, 5.882, 4.905], [8.192, 2.123, 5.591], [3.631, 1.211, 4.41], [6.296, 7.952, 6.531], [12.886, 8.955, 3.515], [0.351, 8.836, 12.13], [9.162, 1.506, 1.462], [4.491, 11.775, 4.885], [13.712, 8.321, 14.88], [13.193, 1.313, 4.702], [6.297, 4.966, 11.216], [6.212, 11.628, 8.649], [13.275, 13.27, 3.62], [12.591, 1.829, 13.576], [0.878, 6.969, 0.364], [15.169, 2.012, 2.671], [10.676, 4.363, 6.901], [8.913, 13.721, 5.48], [8.862, 7.539, 9.403], [8.842, 4.549, 12.583], [13.574, 13.12, 10.955], [7.365, 12.287, 2.042], [8.319, 5.408, 3.241], [4.348, 3.949, 13.786], [4.238, 5.918, 2.466], [5.863, 3.985, 3.893], [10.056, 11.478, 1.354], [7.498, 9.11, 12.796], [3.009, 9.244, 4.507], [15.241, 0.389, 6.607], [2.007, 1.759, 9.63]], "Te": [[13.1, 6.025, 13.328], [14.109, 13.301, 7.596], [9.524, 6.539, 5.498], [4.937, 10.745, 13.8], [7.002, 10.836, 5.824], [1.329, 12.702, 14.274], [3.057, 4.424, 9.573], [6.069, 7.665, 10.306], [11.791, 7.399, 1.382], [7.598, 14.0, 8.055], [10.288, 10.18, 3.861], [11.855, 6.339, 8.605], [6.823, 3.046, 0.818], [11.287, 3.252, 10.946], [5.6, 6.488, 14.496], [8.605, 8.992, 0.138], [2.645, 3.776, 0.824], [7.894, 1.716, 12.683], [5.522, 13.265, 11.132], [14.737, 6.689, 10.516], [7.55, 4.039, 8.878], [0.667, 7.061, 8.032], [12.087, 12.051, 5.9], [0.434, 10.394, 5.225], [1.665, 14.483, 4.729], [12.115, 8.615, 6.982], [1.82, 10.402, 10.274], [7.133, 0.044, 3.952], [3.435, 1.129, 12.036], [10.277, 0.564, 6.775], [13.012, 10.23, 10.763], [10.711, 14.532, 10.57], [1.647, 3.157, 5.053], [5.033, 5.165, 6.45], [2.478, 9.808, 1.607], [9.433, 10.337, 9.222], [13.781, 11.094, 1.812], [10.798, 14.135, 2.63], [0.061, 6.522, 3.035], [9.847, 7.464, 12.078], [1.105, 13.035, 10.853], [3.53, 1.031, 1.478], [14.9, 0.529, 11.912], [3.734, 8.928, 7.528], [12.709, 12.885, 13.8], [10.972, 3.345, 0.16], [5.965, 8.093, 3.706], [12.84, 1.505, 9.186], [7.495, 13.749, 15.006], [3.85, 0.377, 7.937], [4.226, 13.503, 1.768], [13.854, 0.31, 0.597], [2.925, 7.498, 12.477], [14.464, 3.571, 8.175]]}}, "run_times": ["melt and quench on a learned NEP in LAMMPS, and an anneal on PET-MAD-S 1.6, 6 runs (98 to 102 atoms): 1,184 to 1,367 s each on 4 vCPUs (AMD EPYC).", "r²SCAN+rVV10 relaxation in VASP, 6 runs (98 to 102 atoms): 557 to 2,833 s each on 16 vCPUs (AMD EPYC, Intel Xeon).", "r²SCAN response to a field in VASP, with no result: 126 s on 16 vCPUs (AMD EPYC).", "r²SCAN+rVV10 elastic constants in VASP, 6 runs (98 to 102 atoms): 858 to 1,940 s each on 16 vCPUs (AMD EPYC).", "HSE06 levels in VASP, 4 runs (98 to 102 atoms): 143 to 239 s each on 16 vCPUs (AMD EPYC, Intel Xeon).", "r²SCAN optical spectrum in VASP, 4 runs (98 to 102 atoms): 782 to 979 s each on 16 vCPUs (AMD EPYC).", "r²SCAN response to a field in VASP, 3 runs (98 to 102 atoms): 2,809 to 7,006 s each on 16 vCPUs (AMD EPYC, Intel Xeon).", "r²SCAN+rVV10 force constants in VASP, 2 runs (98 to 102 atoms): 483 to 1,043 s each on 16 vCPUs (AMD EPYC)."]}